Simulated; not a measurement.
{"property": "XPS core-level shifts at a defect", "host": "germanium", "formula": "Ge", "space_group": "Fd-3m", "defect": "C on a site of Ge next to P on a site of Ge", "symbol": "C_Ge–P_Ge(-1)", "charge": -1, "series": ["Core-level shifts of C in germanium", "Core-level shifts of P in germanium", "Core-level shifts of the host's atoms around a guest on a site of Ge next to P on a site of Ge in germanium"], "method": "Every value is calculated by DFT, and not measured, in the plane-wave PAW program VASP 6.6.1. The cell has 216 sites, on the measured lattice (at 298 K, doi:10.1107/S0021889875010965), with one mean-value k-point, a cutoff of 410 eV, a finer grid for the density than usual and the PAW files C, Ge_GW and P_GW. The Ge that gets a hole has Ge_d_GW instead, whose d shell is in the valence, both with the hole and without, but not in the relaxation or the table of atoms. The start is the lowest state of this charge in an earlier search of many sites, shapes and spins, in r²SCAN and HSE06. Its relaxation is in the meta-GGA r²SCAN, as a closed shell. That state's bonds, charges and core levels are used to choose at most three atoms, within 5.5 Å of the defect. On that structure, r²SCAN, the screened hybrid HSE06 and the GGA PBEsol give each one's binding energy as the difference of two total energies (ΔSCF), without and with a whole core hole. Its electron leaves the cell, the valence electrons relax, and the atoms and the other core electrons are held. The hole has no spin, and there is no spin–orbit coupling. Such an energy holds a constant of the PAW file, so only its shift is given, from a reference in the same supercell. Our own code aligns each cell with the perfect one by its far atoms' core levels, and takes out the potential of a charged defect's images, as Kumagai and Oba's point charges (Phys. Rev. B 89, 195205) in the crystal's calculated static permittivity. Bader charges are from critic2, with the smooth valence density summed in the whole density's basins, so they can differ from all-electron ones. The warm-ups start from neutral atoms' density, which in a charged cell draws a harmless warning from VASP's mixer (BRMIX).", "definitions": "A positive shift is to a higher binding energy. It's that between two peaks of one sample, with one Fermi level, in the limit of few defects. A defect that moves the Fermi level also moves all the peaks together, which isn't counted. A charged defect's own potential is counted, with no screening by free carriers or by a nearby defect of the other sign. The initial-state part is from the Kohn–Sham core level in the ground state, and the screening part is the rest, which is negative where the electrons screen the hole better than at the reference. The final state is the one that an SCF with a closed shell reached, and there are no satellites, widths or intensities. Few atoms lie beside a dilute defect, so a shift doesn't show that its peak could be seen. A small v is a vacancy.", "lab_check": "This method missed its lab check, whose mark was a mean miss of 25%. On 36 shifts of a host's atom with one or two known bonds changed, r²SCAN's mean miss was 0.63 eV, or 56% of the measured shifts' mean size (59% in HSE06 and 52% in PBEsol). Of the 34 that were measured at 0.3 eV or more, it gave 33 the right sign and 1 almost no shift, but it gave the smaller shift of Si–H in silicon the wrong sign. All are lines of O, C, Si, Ge or As, so no metal's line was checked, and none was measured at a lone defect in a bulk crystal. They are of the same bond at a surface, at an interface or in a film, where its strain, screening and charge differ. Our shift was too large in 13 of the 14 where our defect was charged (mostly O–H), and too small in 15 of the 22 where it was neutral. On 6 shifts between two forms of a guest, mostly in heavily doped or implanted samples, r²SCAN's mean miss was 2.55 eV (89%), with every sign right. Most of that miss is from two shifts in SiO₂ between forms of opposite charge, which it made about 2.5 times too large.", "known_error": "In our tests in r²SCAN, a cell about twice as large moved 35 shifts at 16 charged defects by a mean 0.02 eV (1.5% of their mean size) and at most 0.08, and 12 shifts at 6 neutral ones by a mean 0.04 eV (6%) and at most 0.15, at a deep defect in silicon. A cutoff of 600 eV with harder PAW files for the light elements moved 20 shifts by a mean 0.01 eV (0.7%). Like atoms' core levels in the perfect cells differ by up to 0.04 eV, and mostly by under 0.01, so a shift of under 0.1 eV means little. Searching 61 defects again, with three times the random moves, found a lower state at 7 of their 183 stable charges (4%).", "notes": ["With one k-point, atoms that should be alike beside a deep defect in silicon can differ in their places and shifts, and the most shifted of them is the one given. This host's narrow gap probably gives it the same error.", "In our tests on a few gas molecules, the frozen core of this PAW file for P made P 2p shifts about 8% larger than all-electron ΔSCF's in PySCF."], "lines": [{"line": "C 1s", "atom": "C1", "which": "the defect's own C", "neighbours_in_r²SCAN": "3 Ge at 1.94 to 1.95 Å", "Bader_charge_in_r²SCAN_e": -1.23, "against": "the line of C_Ge(0) in the same crystal", "note": "With the hole the far atoms feel only part of the charge that they do of a hole in the perfect crystal (69% in PBEsol). So some charge may have fallen towards that hole, or another final state may lie close by, and this shift is less sure. With the hole in the reference the lowest empty level lies only 0.19 eV in PBEsol above the highest filled one, at this k-point, and the far atoms feel only part of the charge that they do of a hole in the perfect crystal (74% in PBEsol). So some charge may have fallen towards that hole, or another final state may lie close by, and this shift is less sure.", "shift_eV": {"r²SCAN": -1.91, "HSE06": -2.03, "PBEsol": -1.66}, "agreement_between_methods": "The three methods agree on the sign. They span 0.37 eV, or 20% of their mean size.", "parts_in_r²SCAN_eV": {"initial_state": -1.79, "screening": -0.12}, "alignment_and_images_included_in_r²SCAN_eV": -0.14, "reference_sites_in_r²SCAN": [{"neighbours": "4 Ge at 2.10 Å", "Bader_charge_e": -1.15}]}, {"line": "P 2p", "atom": "P2", "which": "the defect's own P", "neighbours_in_r²SCAN": "3 Ge at 2.36 to 2.37 Å", "Bader_charge_in_r²SCAN_e": -0.51, "against": "the line of P_Ge(+1) in the same crystal", "note": "With the hole in the reference the lowest empty level lies only 0.19 eV in PBEsol above the highest filled one, at this k-point. So some charge may have fallen towards that hole, or another final state may lie close by, and this shift is less sure.", "shift_eV": {"r²SCAN": -1.42, "HSE06": -1.44, "PBEsol": -1.28}, "agreement_between_methods": "The three methods agree on the sign. They span 0.16 eV, or 12% of their mean size.", "parts_in_r²SCAN_eV": {"initial_state": -1.52, "screening": 0.1}, "alignment_and_images_included_in_r²SCAN_eV": -0.32, "reference_sites_in_r²SCAN": [{"neighbours": "4 Ge at 2.42 Å", "Bader_charge_e": -0.59}]}, {"line": "Ge 2p", "atom": "Ge3", "which": "the Ge whose bonds the defect changes most, or one of several such, which is on or near a site of its own, 1.9 Å from the nearest part of the defect", "neighbours_in_r²SCAN": "1 C at 1.94 Å and 3 Ge at 2.45 to 2.51 Å", "Bader_charge_in_r²SCAN_e": 0.46, "against": "the line of Ge in the perfect crystal", "shift_eV": {"r²SCAN": -0.15, "HSE06": -0.16, "PBEsol": -0.11}, "agreement_between_methods": "The three methods agree on the sign. They span 0.05 eV, or 36% of their mean size.", "parts_in_r²SCAN_eV": {"initial_state": -0.23, "screening": 0.08}, "alignment_and_images_included_in_r²SCAN_eV": -0.16, "reference_sites_in_r²SCAN": [{"neighbours": "4 Ge at 2.45 Å", "Bader_charge_e": 0.0}]}], "structure_in_r²SCAN": {"shape": "One C lies 0.70 Å from a 4-fold site of Ge, with 3 Ge at 1.94 to 1.95 Å. One P lies on a 4-fold site of Ge, with 3 Ge at 2.36 to 2.37 Å. Those two atoms are 3.16 Å apart.", "largest_force_eV_per_Å": 0.03, "triplet_above_the_closed_shell_at_this_structure_and_k_point_eV": 0.27, "nearest_and_most_shifted_atoms": {"columns": "atom, x, y and z (Å from the defect's middle), Bader charge (e), and initial-state shift (eV; C 1s, Ge 2p and P 2p) from its own site in the perfect crystal, or for one of the defect's own atoms from its reference. The initial-state shifts of Ge are rough here, with the d shell frozen, which has moved them by up to 0.6 eV, or more than their size", "rows": ["C1 -0.921 0.909 -0.908 -1.23 -1.79", "P2 0.921 -0.908 0.908 -0.51 -1.52", "Ge3 -1.795 -0.580 -1.795 +0.46 -0.23", "Ge4 -1.795 1.795 0.581 +0.46 -0.23", "Ge5 0.580 1.792 -1.792 +0.45 -0.22", "Ge6 2.321 0.358 2.324 +0.16 -0.03", "Ge7 2.321 -2.324 -0.358 +0.16 -0.03", "Ge8 -0.363 -2.316 2.316 +0.16 -0.01", "Ge9 -3.345 3.339 -0.519 -0.01 -0.41", "Ge10 -3.345 0.518 -3.339 -0.01 -0.41", "Ge11 -0.523 3.339 -3.339 -0.01 -0.38", "Ge12 -3.226 -2.199 -0.515 -0.01 -0.14", "Ge13 -3.227 0.515 2.199 -0.01 -0.14", "Ge14 -0.510 3.220 2.197 -0.01 -0.11", "Ge15 -0.510 -2.197 -3.220 -0.01 -0.11", "Ge16 2.193 3.221 -0.505 -0.01 -0.13", "Ge17 -4.755 1.948 -1.948 -0.01 -0.27", "Ge18 -1.945 1.944 -4.754 -0.01 -0.26", "Ge19 -1.945 4.754 -1.944 -0.01 -0.26", "Ge20 -4.734 -0.903 0.903 -0.02 -0.25", "Ge21 0.903 -0.904 -4.737 -0.01 -0.24"]}, "references": {"C_Ge(0)": "One C lies on a 4-fold site of Ge, with 4 Ge at 2.10 Å.", "P_Ge(+1)": "One P lies on a 4-fold site of Ge, with 4 Ge at 2.42 Å."}, "primitive_cell_Å": ["0.0000 2.8289 -2.8289", "-2.8285 -2.8288 0.0000", "0.0000 2.8289 2.8289"], "supercell_matrix": [[3, 6, 3], [3, 0, 3], [3, 0, -3]], "nearest_image_Å": 17}, "run_times": ["r²SCAN relaxation in VASP, with core levels and a triplet's single point, 3 runs (216 atoms): 1,242 to 2,206 s each on 16 vCPUs (AMD EPYC).", "r²SCAN relaxation of the perfect cell in VASP, with core levels (216 atoms): 403 s on 16 vCPUs (AMD EPYC).", "r²SCAN single point in VASP, and its Bader charges in critic2, 4 runs (216 atoms): 897 to 1,284 s each on 16 vCPUs (AMD EPYC).", "r²SCAN single points without a core hole and with each, in VASP, from a semilocal warm-up, 5 runs (216 atoms): 1,072 to 3,540 s each on 16 vCPUs (AMD EPYC).", "HSE06 single point without a core hole, in VASP, from a semilocal warm-up, 6 runs (216 atoms): 1,335 to 3,236 s each on 16 vCPUs (AMD EPYC, Intel Xeon).", "HSE06 single point with a core hole, in VASP, from a semilocal warm-up, 6 runs (216 atoms): 1,588 to 2,404 s each on 16 vCPUs (AMD EPYC, Intel Xeon).", "PBEsol single points without a core hole and with each, in VASP, from a semilocal warm-up, 5 runs (216 atoms): 379 to 1,325 s each on 16 vCPUs (AMD EPYC, Intel Xeon).", "PBEsol single point without a core hole, in VASP, from a semilocal warm-up (216 atoms): 180 s on 16 vCPUs (AMD EPYC)."]}